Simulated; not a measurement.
{"formula": "HfTi7N8", "space_group": "Fm-3m", "property": "core-level shift in X-ray photoemission", "of": {"line": "N 1s", "reference": "TiN, in space group 225"}, "method": {"name": "r²SCAN without spin–orbit coupling, with a core electron lifted to the Fermi level on one atom in a supercell of 64 atoms, and the valence electrons relaxed (ΔSCF). Our own script subtracts the reference crystal's result", "program": "VASP 6.6.1", "known_error": "In our tests on 43 lines of metals it missed the measured shifts by 0.3 eV on average, and Pd's and Pt's in intermetallics were about 0.6 too high."}, "notes": ["The sites of N are numbered as the structure lists them, and a value without a site is the mean over its atoms.", "A positive shift is a higher binding energy than the reference's. The initial-state part is from the level's depth in the ground state, and the screening part is positive where the hole is screened less well than in the reference. Satellites, vibrations and surfaces are left out.", "The level's depth is from the crystal's own cell, and the screening part from two runs of the supercell with the same settings, with the hole and without. There the hole's atom is a species of its own, and the others may have softer PAW files.", "The reference was calculated at its measured structure."], "values": {"binding_energy_from_the_fermi_level_eV": 397.25, "binding_energy_shift_eV": 0.08, "initial_state_part_eV": 0.03, "screening_part_eV": 0.05, "binding_energy_from_the_fermi_level_by_site_eV": {"N1": 397.19, "N2": 397.27}, "binding_energy_shift_by_site_eV": {"N1": 0.02, "N2": 0.1}, "initial_state_part_by_site_eV": {"N1": 0.05, "N2": 0.03}, "screening_part_by_site_eV": {"N1": -0.03, "N2": 0.07}, "counted_from": "the Fermi level", "reference_counted_from": "the Fermi level"}, "structure": {"cell": {"a": 8.554}, "sites": [["Hf", "4a", 0, 0, 0], ["Ti", "4b", 0.5, 0.5, 0.5], ["Ti", "24d", 0, 0.25, 0.25], ["N", "8c", 0.25, 0.25, 0.25], ["N", "24e", 0.254, 0, 0]], "relaxed_in": "r²SCAN", "starting_structure": "an ordered model of a disordered alloy, made by putting other elements into a structure from the Materials Project or the Crystallography Open Database and relaxing it with the learned potential PET-OMat"}, "ground_state": {"method": "r²SCAN", "program": "our DFT code", "energy_above_hull_meV_per_atom": 19, "magnetic_order": "none"}, "run_times": {"this_property": ["VASP, r²SCAN ground state with its core levels, 2 runs: 46 s (2 atoms, 22×22×22 k-mesh) and 2.3 min (16 atoms, 8×8×8 k-mesh) on 16 vCPUs (AMD EPYC).", "VASP, r²SCAN ΔSCF core-level binding energy from a ground state and a core-hole run, 3 runs: from 6.1 min (54 atoms, 4×4×4 k-mesh) to 12 min (64 atoms, 54 k-points) on 16 vCPUs, summing to 24 min.", "Together these used 7.2 vCPU-hours.", "Its runs, timed or not, include those on its reference."]}}